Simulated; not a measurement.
{"formula": "Y5CN4", "space_group": "R-3m", "property": "electric field gradients and quadrupole couplings", "method": {"name": "r²SCAN", "program": "dft", "known_error": "In our tests on 74 crystals, none a known magnet or with a U, 83 quadrupole couplings lay typically 10% from the measured ones, but small ones can be far off, and in four salts with nearly degenerate d orbitals Fe's Mössbauer splittings were mostly 1.6 to 3 times too large."}, "notes": ["The gradients are for atoms at rest. Vzz is the tensor's principal value of largest size. A coupling is the size of eQVzz/h, for the isotope's tabulated quadrupole moment Q (Stone, IAEA, INDC(NDS)-0833, 2021). A site's number counts its element's sites in the structure's order.", "The gradients are those of the magnetic state, whose order, uneven filling of the orbitals or slight distortion can give a site a gradient or an asymmetry that the structure's symmetry forbids. Where it makes a site's atoms differ, the largest is given. An NQR line leaves out the hyperfine field of that order, which would split it.", "The remaining notes are on the crystal's structure and ground state.", "r²SCAN can give a metal moments that are too large, or that the real one lacks, and can choose the wrong order."], "caution": "Some of these results are doubtful; see the notes after them.", "structure": {"cell": {"a": 3.475, "c": 43.175}, "sites": [["Y", "3a", 0, 0, 0], ["Y", "6c", 0, 0, 0.2026], ["Y", "6c", 0, 0, 0.3987], ["C", "3b", 0, 0, 0.5], ["N", "6c", 0, 0, 0.0979], ["N", "6c", 0, 0, 0.3007]], "relaxed_in": "r²SCAN", "starting_structure": "a calculated one from the Alexandria database"}, "values": {"sites": {"Y1": {"Vzz_1e21_V_per_m2": 0.27, "asymmetry": 0.0}, "Y2": {"Vzz_1e21_V_per_m2": -1.77, "asymmetry": 0.0}, "Y3": {"Vzz_1e21_V_per_m2": 0.29, "asymmetry": 0.0}, "C": {"Vzz_1e21_V_per_m2": -2.73, "asymmetry": 0.0}, "N1": {"Vzz_1e21_V_per_m2": -0.18, "asymmetry": 0.0, "Vzz_axis": "along c", "isotope": "14N", "quadrupole_coupling_size_MHz": 0.089, "highest_NQR_line_MHz": 0.067}, "N2": {"Vzz_1e21_V_per_m2": -0.01}}}, "ground_state": {"method": "r²SCAN", "program": "dft", "energy_above_hull_meV_per_atom": 93, "magnetic_order": "antiferromagnetic", "kind_of_order_is_decided_in_this_method": false}, "notes_on_the_results": {"notes": ["By Löwdin's projections, N1's p orbital along the axis of Vzz holds 1.43 electrons, and the two across it 1.42 each on average; N2's p orbital along the axis of Vzz holds 1.43 electrons, and the two across it 1.43 each on average. These counts move charge from anions to cations, so they compare only between sites with like neighbours, and to about 0.03 electron. In our tests an imbalance of under 0.2 electron followed the gradient poorly.", "At Y1, Y2, Y3 and C, a coarser mesh of k-points may change the gradient by up to a quarter, or by 0.04 × 10²¹ V/m² where it is small.", "At N2 the asymmetry comes out as 0.00, with Vzz along c, and 14N's coupling and highest NQR line as 0.0045 and 0.0033 MHz. Only Vzz is given as a value, and it shows only that the gradient is near zero, since in a metal so small a one may be mostly the k-mesh's noise.", "The remaining notes are on the crystal's structure and ground state.", "The magnetic order is undecided, since the lowest states are too close to rank with confidence."]}, "run_times": {"this_property": ["r²SCAN single point with electric field gradients, 2 runs (20 atoms, spin-polarised): 33 s (400 k-points) and 70 s (784 k-points) on 16 vCPUs (AMD EPYC).", "r²SCAN single point (20 atoms, 800 k-points, spin-polarised): 2.2 min on 16 vCPUs (AMD EPYC).", "Together these used 62 vCPU-minutes."]}}